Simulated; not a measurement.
{"series": "Capture at the levels of Ir_Ga in wurtzite GaN", "what_changes": "the charge", "about": "These values are gathered from the members' own records, and the series may have further members that aren't given here. A pair of members is compared in the methods that have both. The methods disagree on it if two put it in opposite orders, each by more than any stated margin, and it's otherwise too close to tell if one is within that margin. Signs are counted likewise. A percentage is null where the mean size is within the margin. Agreement between methods doesn't show that they're right.", "quantities": [{"quantity": "the level above the valence band, in eV", "methods_and_checks": ["DFT, in supercells of 120 to 224 sites, with the screened hybrid HSE06, r²SCAN with 1/ε∞ of exact exchange (DD-r²SCAN), the middle-range hybrid HISS and plain r²SCAN. Each has its own band edges and its own curves, along the line between the two charges' minima. A small v is a vacancy. HSE06's levels passed their lab check, missing 55 measured ones, mostly in Si, Ge and GaN, by 0.13 eV on average (10% of the gap), while HISS's and r²SCAN's failed it. HSE06's differences within a host missed by 0.14 eV, nearly their own mean size, its only three in oxides were about 0.4 eV too shallow, and no gate oxide or silicon nitride was checked."], "members": [{"member": "(+2/+1)", "HSE06": 1.36, "DD-r²SCAN": 1.53, "HISS": 1.56, "r²SCAN": 0.94}, {"member": "(+1/0)", "HSE06": 1.92, "DD-r²SCAN": 2.08, "HISS": 2.13, "r²SCAN": 1.48}, {"member": "(0/-1)", "HSE06": 2.57, "DD-r²SCAN": 2.7, "HISS": 2.82, "r²SCAN": 2.1}], "agreement": {"margin": 0.03, "all methods": {"on_each_member's_sign": {"agree": 3, "disagree": 0}, "on_each_pair's_order": {"agree": 3, "disagree": 0}}, "DD-r²SCAN against HSE06": {"on_each_member's_sign": {"agree": 3, "disagree": 0}, "on_each_pair's_order": {"agree": 3, "disagree": 0}, "mean_difference": 0.153, "mean_absolute_difference_as_percent_of_the_mean_size": 7.9, "mean_absolute_difference_in_changes_between_members_as_percent_of_their_mean_size": 3.3}, "HISS against HSE06": {"on_each_member's_sign": {"agree": 3, "disagree": 0}, "on_each_pair's_order": {"agree": 3, "disagree": 0}, "mean_difference": 0.22, "mean_absolute_difference_as_percent_of_the_mean_size": 11.3, "mean_absolute_difference_in_changes_between_members_as_percent_of_their_mean_size": 4.1}, "r²SCAN against HSE06": {"on_each_member's_sign": {"agree": 3, "disagree": 0}, "on_each_pair's_order": {"agree": 3, "disagree": 0}, "mean_difference": -0.443, "mean_absolute_difference_as_percent_of_the_mean_size": 22.7, "mean_absolute_difference_in_changes_between_members_as_percent_of_their_mean_size": 4.1}}}, {"quantity": "the mean of the two charges' relaxation energies, in eV", "methods_and_checks": ["DFT, in supercells of 120 to 224 sites, with the screened hybrid HSE06, r²SCAN with 1/ε∞ of exact exchange (DD-r²SCAN), the middle-range hybrid HISS and plain r²SCAN. Each has its own band edges and its own curves, along the line between the two charges' minima. A small v is a vacancy. These missed their lab check: 20 in HSE06, mostly in GaN, were too large by 0.17 eV on average (53% of their mean), as an offset and not a factor, though changes within a host were good to 28%."], "members": [{"member": "(+2/+1)", "HSE06": 0.64, "DD-r²SCAN": 0.65, "HISS": 0.71, "r²SCAN": 0.56}, {"member": "(+1/0)", "DD-r²SCAN": 0.64, "HISS": 0.68}, {"member": "(0/-1)", "HSE06": 0.66, "DD-r²SCAN": 0.69, "HISS": 0.73}]}, {"quantity": "the classical barrier to capturing an electron, in eV, where the level is in the gap and the curves give one under 2.5", "methods_and_checks": ["DFT, in supercells of 120 to 224 sites, with the screened hybrid HSE06, r²SCAN with 1/ε∞ of exact exchange (DD-r²SCAN), the middle-range hybrid HISS and plain r²SCAN. Each has its own band edges and its own curves, along the line between the two charges' minima. A small v is a vacancy. These missed their lab check: half of 16 in HSE06 were 0.12 to 2.3 eV where the measured activation energy is under 0.09, so a high one doesn't show that the real capture is slow."], "members": [{"member": "(+2/+1)", "note": "HSE06's, DD-r²SCAN's, HISS's and r²SCAN's rest on an extended curve."}, {"member": "(+1/0)", "note": "HSE06's, DD-r²SCAN's and HISS's rest on an extended curve.", "r²SCAN": 0.07}, {"member": "(0/-1)", "HSE06": 0.0, "DD-r²SCAN": 0.03, "HISS": 0.09, "r²SCAN": 0.05}]}, {"quantity": "the classical barrier to capturing a hole, in eV, where the level is in the gap and the curves give one under 2.5", "methods_and_checks": ["DFT, in supercells of 120 to 224 sites, with the screened hybrid HSE06, r²SCAN with 1/ε∞ of exact exchange (DD-r²SCAN), the middle-range hybrid HISS and plain r²SCAN. Each has its own band edges and its own curves, along the line between the two charges' minima. A small v is a vacancy. These missed their lab check: half of 16 in HSE06 were 0.12 to 2.3 eV where the measured activation energy is under 0.09, so a high one doesn't show that the real capture is slow."], "members": [{"member": "(+2/+1)", "r²SCAN": 0.08}, {"member": "(+1/0)", "note": "HSE06's, DD-r²SCAN's, HISS's and r²SCAN's rest on an extended curve."}, {"member": "(0/-1)", "note": "HSE06's, DD-r²SCAN's, HISS's and r²SCAN's rest on an extended curve."}]}]}